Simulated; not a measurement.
{"formula": "Sc2CoSb", "space_group": "P2_1/m", "property": "magnetic ground state among collinear orders", "method": {"name": "r²SCAN", "program": "dft", "known_error": "On metals of V to Ni other than oxides and halides in our tests, it told rightly whether a magnet has a net moment or is an antiferromagnet in 82 of 96, made strong magnets' net moments 14% too large on average, and gave moments to 13 of 22 that have no magnetic order. Its competing phases and elements may have used any of our builds. Put on one zero, their energies agreed within 0.13 meV per atom in nine of ten, but about one magnetic run in fifty ended in another state."}, "notes": ["The moments are spins alone, and a site's is that within a sphere whose radius is about 0.4 of its atom's shortest bond.", "A label such as Sc1 counts that element's sites, in the structure's order.", "The values with spin–orbit coupling rest on a further run, with no atom moved and the spins started along c. All the others leave it out.", "r²SCAN puts the magnetic metals Cr, Fe and Co too low in energy beside many of their compounds, so one that has been made can seem unstable, most of all where that element is among its competing phases.", "Plain r²SCAN's moments in the antiferromagnetic metals that we tested were about right where the measured ones are large, but 1 to 2 μB too high where those are about 2 μB or less. Plain r²SCAN also gives moments, small or large, to many metals that have no magnetic order."], "caution": "Some of these results are doubtful; see the notes after them.", "values": {"magnetic_order": "antiferromagnetic", "kind_of_order_is_decided_in_this_method": true, "net_moment_μB_per_formula_unit": 0.0, "site_moments_μB": {"Sc1": [0.29, -0.29], "Sc2": [0.09, -0.09], "Co": [1.25, -1.25], "Sb": [0.04, -0.04]}, "with_spin_orbit": {"sizes_of_spin_moments_μB": {"Sc": {"from": 0.09, "to": 0.29}, "Co": 1.25}}, "without_it_on_the_same_k_points": {"sizes_of_spin_moments_μB": {"Sc": {"from": 0.09, "to": 0.29}, "Co": 1.25}}, "list_of_orders": [{"order": "the ground state's order (spins opposed in none of the Co–Co pairs at 4.16 Å, none at 4.41 Å, all at 4.45 Å and all at 5.70 Å)", "energy_meV_per_magnetic_atom": -23}, {"order": "spins opposed in all of the Co–Co pairs at 4.16 Å, half at 4.41 Å, half at 4.45 Å and all at 5.70 Å", "energy_meV_per_magnetic_atom": -21}, {"order": "spins opposed in all of the Co–Co pairs at 4.16 Å, half at 4.41 Å, half at 4.45 Å and none at 5.70 Å", "energy_meV_per_magnetic_atom": -18.9}, {"order": "spins opposed in none of the Co–Co pairs at 4.16 Å, all at 4.41 Å, all at 4.45 Å and none at 5.70 Å", "energy_meV_per_magnetic_atom": -14.2}, {"order": "parallel spins on Co", "energy_meV_per_magnetic_atom": 0}]}, "structure": {"cell": {"a": 5.708, "b": 4.152, "c": 7.308, "beta": 113.47}, "sites": [["Sc", "2e", 0.1588, 0.25, 0.404], ["Sc", "2e", 0.771, 0.25, 0.9447], ["Co", "2e", 0.1471, 0.25, 0.7986], ["Sb", "2e", 0.5997, 0.25, 0.2782]], "relaxed_in": "r²SCAN", "starting_structure": "a calculated one from the Alexandria database"}, "ground_state": {"method": "r²SCAN", "program": "dft", "energy_above_hull_meV_per_atom": 117}, "notes_on_the_results": {"notes": ["By their coarse meshes of k-points, the list's energies can be several meV off.", "Spins are parallel out to 4.15 Å, and opposed in half of the Co–Co pairs at 4.44 Å and in none at 4.51 Å. The spins form (1 0 −1) layers 1.6 to 3.7 Å apart, two up and two down.", "This is the lowest state found from 13 collinear starts. The list's distances and energies, per Co, are from rougher runs with fewer k-points, on the structure relaxed from parallel spins. With the two compared states relaxed and with the full k-points, this state lies 25 meV per Co below the state whose large Co spins are parallel. The list leaves out further states, from −7.2 up.", "By our own fit to the orders' energies, the Co–Co pairs at 4.16 Å favour opposed spins, yet this order has them parallel. So a non-collinear order, which this search leaves out, is likely to be lower.", "The ground state's bands, in r²SCAN, touch or overlap only slightly, and that functional can close a real gap."]}}